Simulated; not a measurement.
{"formula": "Ba8Ni6N7", "space_group": "C2/c", "property": "surface energy and band edges", "of": {"face": "(1 1 0)", "terminations": ["BaNiN, with Ba at 0.14 Å, 2 N at 0.34 Å and BaNi at 0.69 Å beneath it as cut", "Ba, with BaN at 0.38 Å, Ba at 0.51 Å, Ni at 0.62 Å, Ni at 1.34 Å, Ba at 1.42 Å, BaN at 1.69 Å, NiN at 1.85 Å, Ni at 2.05 Å, N at 2.36 Å, Ni at 2.68 Å, NiN at 2.87 Å, BaN at 3.03 Å, Ba at 3.30 Å, Ni at 3.39 Å, Ni at 4.11 Å, Ba at 4.22 Å, BaN at 4.33 Å, Ba at 4.73 Å, BaNiN at 5.27 Å, Ba at 5.41 Å, 2 N at 5.61 Å and Ba at 5.93 Å beneath it as cut"]}, "method": {"name": "r²SCAN on a slab, with HSE06 for the band edges that are marked so", "program": "dft"}, "notes": ["The cut breaks 10.6 Ba–N (2.69 to 3.01 Å), 0.9 Ni–N (1.80 Å) and 0.9 Ni–Ni (2.57 Å) bonds per nm², for the two new faces together.", "The slab's two sides differ, so its energy and stress are their means, and any pair of numbers is in the order of the terminations.", "The slab is bare and stoichiometric. A learned potential (PET-OMat) chose its cut and starting positions, from which r²SCAN relaxed it, with its middle held.", "The remaining notes are on the crystal's structure and ground state.", "r²SCAN can choose the wrong magnetic order, or give one to a crystal that really has none."], "caution": "Some of these results are doubtful; see the notes after them.", "values": {"mean_surface_energy_J_per_m2": null, "ionisation_energy_eV": null, "electron_affinity_eV": null}, "structure": {"cell": {"a": 9.517, "b": 16.61, "c": 12.004, "beta": 107.03}, "sites": [["Ba", "4e", 0, 0.2473, 0.25], ["Ba", "4e", 0, 0.9177, 0.25], ["Ba", "8f", 0.0651, 0.298, 0.6033], ["Ba", "8f", 0.0855, 0.4678, 0.1429], ["Ba", "8f", 0.207, 0.0896, 0.1001], ["Ni", "8f", 0.1391, 0.0793, 0.3858], ["Ni", "8f", 0.2475, 0.119, 0.6013], ["Ni", "8f", 0.2479, 0.2085, 0.8669], ["N", "4c", 0.25, 0.25, 0], ["N", "4e", 0, 0.0851, 0.25], ["N", "4e", 0, 0.5922, 0.25], ["N", "8f", 0.1946, 0.4418, 0.5001], ["N", "8f", 0.238, 0.1691, 0.7286]], "relaxed_in": "r²SCAN", "starting_structure": "a calculated one from the Materials Project", "slab": {"atoms": 126, "thickness_A": 23.9, "surface_cell": {"a": 9.57, "b": 12.0, "gamma": 81.6}}}, "ground_state": {"method": "r²SCAN", "program": "dft", "energy_above_hull_meV_per_atom": 0, "magnetic_order": "ferrimagnetic"}, "notes_on_the_results": {"notes": ["The slab, or the cell that it's set against, may not have kept the crystal's state of spins and orbitals. So its figures are unreliable, and none is given as a value.", "The remaining notes are on the crystal's structure and ground state.", "In its magnetic order, a distortion shifts atoms by up to 0.02 Å, which is averaged out in the structure that is given.", "Calculated moments can open a gap as narrow as this crystal's in one that is really a metal, as r²SCAN's do in TaSe₂, though a real gap may also be wider."], "on_the_method": {"known_error": "None applies, since it gives no value."}}, "run_times": {"this_property": ["The learned potential PET-OMat, first guess at the structure, which DFT may not use (42 atoms): 14 s on 4 vCPUs (AMD EPYC).", "The learned potential PET-OMat, screening and relaxations of candidate slabs, 4 runs: from 1.8 min (at most 96 atoms, 1 face) to 11 min (at most 188 atoms, 7 faces) on 16 vCPUs, summing to 23 min.", "r²SCAN relaxation in a fixed cell, 10 runs (spin-polarised, cell with vacuum): from 6.6 min (84 atoms, 6 k-points, 5 steps) to 44 min (84 atoms, 6 k-points, 16 steps) on 16 vCPUs, summing to 2.8 h.", "r²SCAN relaxation in a fixed cell, 4 runs (126 atoms, 12 k-points, spin-polarised, cell with vacuum): from 5.6 min (4 steps) to 30 min (7 steps) on 32 vCPUs, summing to 84 min.", "r²SCAN single point, 18 runs (spin-polarised): from 2.6 min (42 atoms, 45 k-points) to 35 min (126 atoms, 9 k-points, cell with vacuum) on 16 vCPUs, summing to 3.4 h.", "r²SCAN single point, 5 runs (126 atoms, 30 k-points, spin-polarised, cell with vacuum): 24 to 47 min each on 32 vCPUs (Intel Xeon), summing to 3.1 h.", "r²SCAN single point with band energies (126 atoms, 30 k-points, bands at 14 k-points, spin-polarised, cell with vacuum): 26 min on 32 vCPUs (Intel Xeon).", "r²SCAN single point with band energies, 3 runs (spin-polarised): from 54 s (42 atoms, 12 k-points, bands at 1 k-point) to 29 min (126 atoms, 9 k-points, bands at 14 k-points, cell with vacuum) on 16 vCPUs, summing to 32 min.", "HSE06 single point with band energies, 2 runs (42 atoms, 8 k-points, bands at 6 k-points, spin-polarised): 4.5 to 6.3 min each on 32 vCPUs (Intel Xeon).", "PBEsol+U single point, 4 runs (42 atoms, 3 k-points, spin-polarised): 34 to 53 s each on 4 vCPUs (AMD EPYC), summing to 3.0 min.", "PBEsol+U search for the lowest filling of the orbitals (42 atoms, 3 k-points, spin-polarised, light settings): 3.9 min on 4 vCPUs (AMD EPYC).", "HSE06 single point with band energies (42 atoms, 8 k-points, bands at 5 k-points, spin-polarised): 6.3 min on 32 vCPUs (AMD EPYC).", "HSE06 single point, 4 runs (84 atoms, spin-polarised, cell with vacuum): from 32 min to 1.7 h (both of those: 6 k-points) on 32 vCPUs (Intel Xeon), summing to 3.5 h.", "HSE06 single point, with its SCF unconverged (84 atoms, 6 k-points, spin-polarised, cell with vacuum): 52 min on 32 vCPUs (Intel Xeon).", "HSE06 single point, out of memory (84 atoms, 6 k-points, spin-polarised, cell with vacuum): 86 s on 16 vCPUs (AMD EPYC).", "Together these used 421 vCPU-hours.", "These runs were for 5 cuts of its faces together."]}}